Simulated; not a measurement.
{"formula": "KNa2TlF6", "space_group": "R3", "property": "band gap", "method": {"name": "HSE06, without phonons or spin–orbit coupling, but for the values that name the coupling", "program": "dft"}, "notes": ["HSE06's band edges were sought on its k-mesh, at points where the ground state's bands lie at or near their edges, and where its own levels pointed to a narrower gap. So a place that symmetry doesn't fix is usually taken from those bands, and is only rough.", "The change that spin–orbit coupling makes to the gap is from HSE06 made self-consistent with it.", "Coordinates of k are in the reciprocal axes of the conventional cell."], "structure": {"cell": {"a": 5.904, "c": 15.696}, "sites": [["K", "3a", 0, 0, 0], ["Na", "3a", 0, 0, 0.2131], ["Na", "3a", 0, 0, 0.7228], ["Tl", "3a", 0, 0, 0.5187], ["F", "9b", 0.0121, 0.3319, 0.123], ["F", "9b", 0.0894, 0.7214, 0.2792]], "relaxed_in": "r²SCAN", "starting_structure": "a calculated one from the Alexandria database"}, "values": {"band_gap_eV": 5.46, "gap_type": "indirect", "valence_top_at": "near k = (0, 0, 0.86)", "conduction_bottom_at": "Γ", "least_direct_gap_eV": 5.5, "least_direct_gap_at": "Γ", "band_gap_with_spin_orbit_eV": 5.44, "least_direct_gap_with_spin_orbit_eV": 5.48}, "ground_state": {"method": "r²SCAN", "program": "dft", "energy_above_hull_meV_per_atom": 24, "band_gap_eV": 4.16, "band_gap_with_spin_orbit_eV": 4.14, "magnetic_order": "none"}, "notes_on_the_results": {"on_the_method": {"known_error": "In our tests on ten ionic halides to which it gave 4 to 6 eV, HSE06 was 1.1 to 2.6 eV narrower than the measured band gap."}}, "run_times": {"this_property": ["HSE06 single point with band energies, 2 runs (10 atoms): 10 s (3×3×3 k-mesh, bands at 1 k-point) and 20 s (50 k-points, bands at 3 k-points) on 16 vCPUs (Intel Xeon).", "HSE06+SOC single point with band energies (10 atoms, 3×3×3 k-mesh, bands at 1 k-point): 57 s on 16 vCPUs (Intel Xeon).", "Together these used 23 vCPU-minutes."]}}